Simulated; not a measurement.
{"material": "amorphous Y₃₄Hf₃₃Si₃₃ oxide", "family": "amorphous high-κ oxides", "design": {"base": "Hf", "second": "Y", "second_percent": 34, "third": "Si", "third_percent": 33, "fourth": null, "fourth_percent": 0, "nitrogen": 0}, "nominal_atomic_percent": {"Hf": 11.66, "O": 64.66, "Si": 11.66, "Y": 12.01}, "method": "One cell of this glass, which learned potentials quenched from the melt and DFT then relaxed. One cell's values scatter about the glass's. Springs kept the hot anions from pairing. So fast a quench leaves more disorder than a real glass has, and the composition may really crystallise or unmix. VASP then calculated the cells in r²SCAN+rVV10 at one k-point, without spin. A cell counts as relaxed if no force is over 0.15 eV/Å. A learned potential proposes how the ions follow a strain or a field, and directions in which it slides are pinned. That can leave one cell's modulus a fifth too high. The moduli are Voigt's averages, an upper bound. Neighbours are counted within 1.32 times the cation's usual distance to its three nearest anions, and their means are over the cations. The mean bond length averages each kind of bond's median. The formation energy is from the elements' crystals and molecules, whose runs had their own cutoff and k-meshes, with no correction. The electrons' responses are plain r²SCAN's. The spectrum is of independent electrons on a finer mesh, with the empty bands raised by HSE06's shift. Tauc's line is fitted where α is 30,000 to 200,000 per cm, and no gap is given where it ends well below the cells' lowest transitions. The index is at 633 nm, from ε∞ in a finite field, with that spectrum's dispersion.", "check_against_measurements": {"summary": "Against measurements on dense films and bulk glasses of oxides and oxynitrides, this method's mean error, and its root-mean-square error in a change, were: density 1% low and 5% (45 cases); Young's modulus 18% low and 21% (29 cases); index 1% high and 3% (34 cases); dielectric constant κ 3% low and 37% (76 cases); Tauc gap 13% low and 23% (31 cases, and 1 with no value). Over amorphous materials of all sorts, they were 1% high and 2% for 50 bond lengths, and 1% high and 13% for 53 coordination numbers. No formation energy or thermal conductivity was compared.", "properties": {"density": {"bar": "met", "least_change_taken_as_resolved": "12%"}, "Young's modulus": {"bar": "missed, with an error in a change of 21% (23% among films), against a bar of 11% and 64% for predicting no change", "least_change_taken_as_resolved": "26%"}, "refractive index": {"bar": "missed, with an error in a change of 4.1% among films, against a bar of 3.5% and 19% for predicting no change", "least_change_taken_as_resolved": "7%"}, "dielectric constant κ": {"bar": "missed, with an error in a change of 37% (45% among films), against a bar of 15% and 90% for predicting no change", "least_change_taken_as_resolved": "57%"}, "Tauc gap": {"bar": "missed, with an error in a change of 23%, against a bar of 9% and 39% for predicting no change", "least_change_taken_as_resolved": "26%"}, "mean bond length": {"bar": "missed, with an error in a change of 2.7% among films, against a bar of 2% and 22% for predicting no change", "least_change_taken_as_resolved": "4%"}, "mean coordination number": {"bar": "missed, with an error in a change of 13% (15% among films), against a bar of 10% and 69% for predicting no change", "least_change_taken_as_resolved": "17%"}}}, "atoms_in_the_cell": {"Hf": 12, "O": 66, "Si": 12, "Y": 12}, "density_g_per_cm3": 5.616, "youngs_modulus_gpa": 111.602, "mean_coordination": 5.639, "mean_bond_length_angstrom": 2.073, "formation_energy_ev_per_atom": -3.499, "bulk_modulus_gpa": 93.313, "shear_modulus_gpa": 42.902, "failures": [], "structure_from_the_learned_potential": {"cubic_cell_side_angstrom": 11.109, "positions_angstrom": {"Hf": [[6.284, 3.151, 0.446], [4.807, 8.671, 4.913], [4.661, 3.511, 7.632], [7.598, 2.74, 5.451], [7.643, 10.256, 6.749], [9.932, 7.42, 7.348], [1.746, 2.682, 8.385], [1.07, 5.006, 2.258], [6.524, 0.197, 3.268], [8.282, 0.574, 0.874], [7.214, 5.282, 8.457], [10.693, 2.013, 6.037]], "O": [[6.949, 10.033, 1.685], [4.723, 7.315, 10.908], [9.054, 10.014, 11.028], [7.05, 6.554, 9.935], [3.232, 2.181, 7.092], [10.222, 4.195, 2.385], [0.672, 9.276, 4.005], [3.663, 7.818, 6.672], [2.861, 5.415, 6.322], [7.763, 4.35, 4.123], [2.926, 6.108, 1.731], [0.301, 2.744, 9.763], [0.9, 7.066, 2.626], [5.626, 5.134, 0.621], [10.026, 1.758, 0.675], [8.88, 8.83, 8.426], [4.61, 2.131, 11.069], [10.701, 6.697, 9.047], [3.09, 9.991, 5.49], [1.235, 5.073, 4.281], [8.907, 8.507, 5.791], [6.596, 1.503, 1.677], [7.765, 2.08, 10.678], [4.153, 10.546, 10.26], [6.745, 1.041, 6.617], [8.789, 6.301, 3.052], [8.624, 4.168, 9.18], [8.816, 0.546, 2.768], [4.697, 3.658, 5.488], [1.462, 2.979, 2.892], [3.525, 1.414, 4.545], [7.97, 4.148, 1.377], [7.026, 7.431, 1.248], [0.396, 9.153, 7.237], [0.849, 0.898, 7.382], [4.873, 10.332, 3.702], [2.533, 1.27, 9.65], [2.598, 8.884, 1.715], [0.369, 10.912, 1.823], [9.434, 2.496, 4.565], [5.968, 3.779, 9.429], [9.001, 8.836, 2.645], [3.112, 4.008, 8.919], [0.224, 5.645, 0.266], [8.378, 6.188, 7.016], [9.81, 11.028, 6.553], [6.765, 3.738, 7.013], [0.4, 6.435, 6.33], [3.206, 7.691, 3.951], [5.402, 6.628, 5.375], [5.032, 5.614, 7.751], [9.024, 2.425, 7.0], [0.339, 0.823, 4.538], [2.589, 1.126, 1.519], [10.607, 10.733, 9.157], [0.675, 8.361, 10.842], [6.595, 8.262, 3.692], [7.954, 11.041, 8.782], [2.334, 3.795, 0.826], [7.684, 10.721, 4.794], [4.146, 3.144, 2.719], [6.062, 1.994, 4.204], [5.048, 1.4, 8.605], [5.813, 9.55, 6.489], [0.778, 3.695, 6.597], [2.226, 6.702, 9.865]], "Si": [[1.305, 5.117, 5.863], [2.761, 2.666, 1.936], [7.428, 8.582, 2.298], [8.65, 4.746, 2.74], [0.642, 6.817, 10.261], [6.156, 6.639, 0.16], [2.503, 7.465, 2.514], [9.086, 10.069, 9.435], [4.516, 2.652, 4.257], [11.054, 10.669, 7.567], [4.153, 1.023, 9.961], [4.246, 6.324, 6.519]], "Y": [[9.796, 10.163, 4.343], [7.653, 6.645, 4.872], [9.829, 3.842, 10.875], [0.799, 0.869, 11.023], [2.237, 10.908, 3.472], [10.593, 1.915, 2.811], [3.137, 8.697, 10.693], [7.444, 2.109, 8.547], [4.364, 0.414, 6.429], [1.702, 8.274, 5.637], [10.988, 8.817, 1.719], [3.564, 5.207, 10.754]]}}, "structure_relaxed_by_dft": {"cubic_cell_side_angstrom": 11.081, "positions_angstrom": {"Hf": [[6.265, 3.159, 0.447], [4.799, 8.646, 4.911], [4.641, 3.487, 7.626], [7.582, 2.724, 5.459], [7.635, 10.202, 6.741], [9.91, 7.391, 7.319], [1.733, 2.665, 8.352], [1.083, 4.983, 2.224], [6.516, 0.213, 3.268], [8.241, 0.573, 0.864], [7.195, 5.268, 8.423], [10.661, 2.005, 6.027]], "O": [[6.908, 10.016, 1.677], [4.723, 7.314, 10.857], [9.028, 9.971, 11.023], [7.052, 6.549, 9.899], [3.22, 2.163, 7.064], [10.201, 4.19, 2.39], [0.673, 9.239, 3.997], [3.665, 7.807, 6.666], [2.844, 5.416, 6.315], [7.754, 4.34, 4.125], [2.934, 6.092, 1.708], [0.285, 2.717, 9.731], [0.91, 7.034, 2.638], [5.622, 5.144, 0.63], [9.996, 1.743, 0.671], [8.854, 8.789, 8.411], [4.559, 2.17, 11.045], [10.668, 6.674, 9.02], [3.082, 9.958, 5.476], [1.252, 5.032, 4.258], [8.865, 8.502, 5.792], [6.557, 1.504, 1.665], [7.752, 2.093, 10.66], [4.18, 10.536, 10.267], [6.741, 1.036, 6.6], [8.774, 6.302, 3.042], [8.598, 4.152, 9.147], [8.762, 0.567, 2.762], [4.669, 3.66, 5.478], [1.464, 2.958, 2.841], [3.498, 1.428, 4.504], [7.947, 4.13, 1.389], [7.029, 7.422, 1.235], [0.387, 9.119, 7.207], [0.852, 0.886, 7.37], [4.865, 10.326, 3.729], [2.518, 1.246, 9.614], [2.602, 8.87, 1.732], [0.347, 10.878, 1.836], [9.407, 2.481, 4.56], [5.952, 3.783, 9.422], [8.97, 8.839, 2.651], [3.088, 3.996, 8.884], [0.223, 5.644, 0.271], [8.359, 6.164, 6.986], [9.771, 11.01, 6.548], [6.738, 3.725, 7.004], [0.376, 6.402, 6.296], [3.219, 7.647, 3.95], [5.405, 6.602, 5.388], [5.01, 5.601, 7.766], [9.006, 2.431, 6.997], [0.338, 0.813, 4.529], [2.582, 1.103, 1.487], [10.577, 10.688, 9.142], [0.671, 8.355, 10.817], [6.564, 8.24, 3.679], [7.928, 11.003, 8.777], [2.332, 3.791, 0.785], [7.669, 10.697, 4.789], [4.145, 3.151, 2.682], [6.037, 1.998, 4.2], [5.038, 1.423, 8.589], [5.799, 9.527, 6.48], [0.773, 3.681, 6.586], [2.223, 6.693, 9.827]], "Si": [[1.299, 5.091, 5.84], [2.77, 2.65, 1.88], [7.404, 8.569, 2.293], [8.635, 4.739, 2.743], [0.642, 6.81, 10.233], [6.153, 6.637, 0.148], [2.511, 7.437, 2.513], [9.054, 10.022, 9.428], [4.493, 2.669, 4.23], [11.023, 10.634, 7.548], [4.138, 1.036, 9.943], [4.237, 6.306, 6.522]], "Y": [[9.779, 10.152, 4.331], [7.633, 6.633, 4.865], [9.798, 3.822, 10.841], [0.777, 0.836, 10.987], [2.233, 10.871, 3.448], [10.566, 1.907, 2.802], [3.148, 8.698, 10.677], [7.427, 2.097, 8.534], [4.376, 0.42, 6.364], [1.704, 8.232, 5.618], [10.956, 8.774, 1.73], [3.575, 5.2, 10.691]]}}, "run_times": ["melt and quench on the learned potential PET-MAD-S 1.6 (with VASP's single points, to correct its pressure), 6 runs (96 to 102 atoms): 6,607 to 10,353 s each on 4 vCPUs (AMD EPYC).", "r²SCAN+rVV10 relaxation in VASP, 6 runs (96 to 102 atoms): 234 to 477 s each on 16 vCPUs (AMD EPYC, Intel Xeon).", "r²SCAN response to a field in VASP, 4 runs (96 to 102 atoms): 892 to 1,740 s each on 16 vCPUs (AMD EPYC, Intel Xeon).", "r²SCAN+rVV10 force constants in VASP, 4 runs (96 to 102 atoms): 483 to 1,546 s each on 16 vCPUs (AMD EPYC, Intel Xeon).", "r²SCAN+rVV10 elastic constants in VASP, 6 runs (96 to 102 atoms): 704 to 1,409 s each on 16 vCPUs (AMD EPYC, Intel Xeon).", "HSE06 levels in VASP, 4 runs (96 to 102 atoms): 180 to 244 s each on 16 vCPUs (AMD EPYC, Intel Xeon).", "r²SCAN optical spectrum in VASP, 4 runs (96 to 102 atoms): 384 to 739 s each on 16 vCPUs (AMD EPYC)."]}